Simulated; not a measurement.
{"formula": "Na3PS4", "space_group": "P-42_1c", "property": "the optical frequencies, with the atoms that move in each", "method": {"name": "lattice dynamics at Γ, starting from the crystal as relaxed in revPBE+D3", "program": "our DFT code", "run_in": "revPBE+D3", "as_run": ["Our DFT code calculated the vibrations at Γ by perturbation theory in revPBE+D3, for the relaxed crystal."], "in_general": "The harmonic frequencies at the zone centre of the primitive cell are calculated in the ground state's own method and magnetic order, for a metal or an insulator. They leave out the longitudinal shift, anharmonicity and the rest of the zone, so they can't show that a crystal is stable. Against 15 or more crystals' measurements, r²SCAN's and HSE06's highest frequency was typically 2 or 3% off, more if soft. Our DFT code gives the force constants, or VASP the forces on displaced atoms, from which our own scripts take them. The scripts impose the crystal's symmetry and the acoustic sum rule, and find the modes."}, "notes": ["Our DFT code calculated the vibrations at Γ by perturbation theory in revPBE+D3, for the relaxed crystal."], "values": {"lowest_optical_vibration_at_Γ_in_cm⁻¹": 35, "highest_vibration_at_Γ_without_the_longitudinal_shift_in_cm⁻¹": 554}, "structure": {"cell": {"a": 6.779, "c": 6.88}, "sites": [["Na", "2a", 0, 0, 0], ["Na", "4d", 0, 0.5, 0.0607], ["P", "2b", 0, 0, 0.5], ["S", "8e", 0.1595, 0.1923, 0.328]], "relaxed_in": "revPBE+D3", "starting_structure": "a measured one from the Crystallography Open Database"}, "notes_on_the_results": {"notes": ["Optical vibrations at Γ in cm⁻¹, each with the element that has the largest share of its kinetic energy: 35 (×2, 67% Na), 68 (76% Na), 96 (×2, 56% Na), 110 (57% S), 112 (×2, 53% Na), 113 (83% Na), 118 (×2, 49% S), 119 (52% S), 164 (×2, 66% S), 170 (×2, 86% Na), 171 (78% S), 171 (85% Na), 197 (×2, 61% Na), 204 (73% Na), 208 (50% Na), 215 (78% Na), 216 (×2, 64% Na), 222 (98% S), 224 (98% S), 228 (×2, 75% Na), 234 (97% S), 234 (99% S), 273 (87% S), 279 (76% S), 285 (×2, 84% S), 290 (×2, 72% S), 401 (100% S), 403 (100% S), 520 (62% P), 521 (×2, 62% P), 553 (65% P), 554 (×2, 65% P). In a polar crystal these are the transverse frequencies.", "Each element's frequency in cm⁻¹, if one of its atoms moved in every primitive cell, all in step, with the other atoms held, as a root mean square over sites and directions: Na 169, P 442 and S 270. The root mean square of all the frequencies at Γ, with the three acoustic ones as zero, is 268 cm⁻¹."]}, "run_times": {"this_calculation": ["Our DFT code, revPBE+D3 DFPT Γ-point phonons with their ground state (16 atoms, 48 k-points): 54 s on 16 vCPUs (Intel Xeon)."]}}